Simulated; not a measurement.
{"title": "Cl₂ breaking the last Si–Si back bond of (*Si)SiCl₃, on Si(100)-(2×1), with one H on each dimer atom (after 2 HCl)", "sort": "cleavage of the last back bond", "process": "chemical etching, by neutral molecules or atoms in a vacuum, with no ions, light or solvent", "equation": "(*Si)SiCl₃ + Cl₂(g) → *SiCl + SiCl₄(g)", "notation": "A star marks an atom that is bound to the rest of the solid, a dot a dangling bond, and (g) one molecule or atom in the gas.", "surface": "Si(100)-(2×1), with one H on each dimer atom. On the reacting Si atom, Cl took the place of H. The surface had already been through (*Si)₂(*SiH)SiCl + HCl(g) → (*Si)₂SiCl₂ + *SiH₂. Then came (*Si)₂SiCl₂ + HCl(g) → (*Si)SiCl₃ + *SiH. Each earlier step gave the lowest such product that a search found, whatever its barrier.", "molecules": ["Cl₂, chlorine"], "series": [{"series": "A molecule breaks one of a surface atom's bonds (the proton's relay: none; the surface: Si(100)-(2×1), with one H on each dimer atom; the site: 1; the bond: to *Si (a back bond); the atom's end groups: Cl₃; the atom's bonds to the solid: 1; the earlier steps: 2 × HCl)", "what_changes": "the etchant", "here": "Cl₂"}, {"series": "A molecule breaks one of a surface atom's bonds (the etchant: Cl₂; the proton's relay: none; the atom's end groups: Cl₃; the atom's bonds to the solid: 1; the earlier steps: 2 × HCl; the kind of bond: one to the solid)", "what_changes": "the surface and its site", "here": "Si(100)-(2×1), with one H on each dimer atom; site 1; (*Si)SiCl₃; bond to *Si (a back bond)"}, {"series": "A molecule breaks one of a surface atom's bonds (the etchant: Cl₂; the proton's relay: none; the surface: Si(100)-(2×1), with one H on each dimer atom; the site: 1; the atom's end groups at first: Cl; the kind of bond: one to the solid; the earlier steps' gas: HCl)", "what_changes": "the number of earlier steps on that atom, and where an atom has unlike bonds the one that breaks", "here": "2, (*Si)SiCl₃, bond to *Si (a back bond)"}, {"series": "A molecule breaks one of a surface atom's bonds (the etchant: X₂; the proton's relay: none; the surface: Si(100)-(2×1), with one H on each dimer atom; the site: 1; the bond: to *Si (a back bond); the atom's end groups: X₃; the atom's bonds to the solid: 1; the earlier steps: 2 × HX)", "what_changes": "the halogen X", "here": "Cl"}], "method": {"slab": "The slab was cut from the bulk crystal, with 7 atomic layers and an H-capped back. The lowest 2 layers and their H are held. For this record DFT relaxed all but the 32 held atoms of the slab's 84 (Si₅₆H₂₅Cl₃), in a periodic cell of 10.87 by 10.87 Å at 90° (1.18 nm²) that is 27.5 Å high.", "dft": "Plane-wave PAW DFT, with a cutoff of 510 eV (around which the plane waves fade out), a 2×2 mesh of k-points shifted from Γ by 0.5 and 0.5 of a step, Gaussian smearing of 0.01 eV and a dipole correction. Each gas is one molecule in a box, at the same cutoff. Structures were converged on r²SCAN+rVV10's own forces, to 0.03 eV/Å unless a doubt says otherwise, by our optimiser, in which a learned potential only chooses the next point. Each energy is then a single point with a search for lower electronic states, magnetic ones included. The values in HSE06-D3(BJ), rev-vdW-DF2, RPBE and ωB97M-V are such single points on r²SCAN+rVV10's structures, and not those methods' own minima or saddles. RPBE has no dispersion term, so can put a state that dispersion binds, as it does a large adsorbed molecule, far too high.", "search": "Paths were searched with the potential PET-MAD (PET-MAD-S 1.6, learned from r²SCAN without spin), with D3(BJ) added. From 1 choice of reacting atoms it relaxed 107 poses with the bonds half made, tried to climb from 13 of them to saddles, and drove the bonds from 26 other starts, and found 1 path. One of the lowest paths was then tried in DFT. A path, or another reaction altogether, may exist. Beside those counts, a second search from 30 new starts, with another learned potential, offered DFT no further path. Paths that begin after some other reaction were refused. That was so for 1 of the first search's tries, so another reaction may come first. The lowest product was also sought by a second search, from new starts. A further try sought open lines along which to lead the etchant to the bond, but none looked promising in PET-MAD, so DFT followed none.", "zero_point_terms": "They are harmonic, from the vibrations of 13 atoms at and around the reacting bonds, with all the others held.", "warnings": "The optimiser's points go through the program's interface for dynamics, which can warn of a trajectory's energy whenever the search jumps to an unrelated structure. A real change of electronic state at a given structure shows against its single point, and is then listed as a doubt."}, "known_errors": ["Where 17 saddles from the same search were set against experiments, mostly for small molecules on silicon and metals, r²SCAN+rVV10's energy from the gas was off by 0.38 eV on average (70% of their mean size), and too low in 16. Against seven measured activation energies of eliminations from silanes, halodisilanes and germanes in the gas, r²SCAN+rVV10 with zero-point terms was off by 0.18 eV on average (8%), and missed our mark on the changes between like reactions (0.28 eV off, or about 100% of their mean size). On those molecules ωB97M-V (7%) and CCSD(T) (5%) met our marks. The highest step of one atom's removal didn't predict the measured activation energies of eight whole etches of Si and SiO₂, and missed our mark. Three of those, all by halogens or their atoms, had a stage for which no path to a stable product was found, and the other five were off by 0.8 eV on average (about 80%).", "In a random 44 steps with a whole barrier, a harder search from another seed moved that by a mean 0.04 eV (3%), and lowered no highest saddle by over 0.05 eV, but in two it found only a barrier 0.3 or 0.5 eV (5 or 48%) higher. Of eight with a partial or stray path, it lowered one by 1.05 eV (75% of those barriers' mean). Of 11 with no barrier, it gave a saddle in one. ", "Energies are electronic ones, extrapolated to no smearing, with no zero-point, thermal or entropy terms and no spin–orbit coupling. They hold for this slab and coverage, and the slab's size wasn't varied for this case.", "A surface that earlier steps prepared may not be in its lowest form. ", "The earlier steps leave the group in a pit, where its neighbours' new atoms can press on it, and its leaving relieves that strain. "], "doubts": ["In this step both of the molecule's halves form new bonds. A step in which one atom is taken and the rest escapes as a radical wasn't searched, and may be easier.", "This is the flat monohydride, whereas a wafer that was last cleaned in HF is rougher and richer in H.", "Some of these results are doubtful; see the notes after them."], "reacting_bonds": {"mechanism_searched": "The reacting Si atom gains Cl, and the Si atom from which it parts gains Cl.", "where_the_product's_search_began": "directly", "bonds_to_form": ["Si49–Cl85", "Si48–Cl86"], "bonds_to_break": ["Cl85–Cl86", "Si49–Si48"]}, "outcome": "No path for this step was found, so the barrier is unknown. The search ended thus: “The path has a hump, at which no saddle was found.” The product is the lowest that a separate search with the potential found, relaxed by DFT. That was the first search's, and a lower one was then found.", "values": [{"quantity": "barrier", "definition": "No path was found.", "eV": null}, {"quantity": "adsorption energy", "definition": "The energy of the adsorbed complex less that of the reactants apart. It's negative where the gas binds, before it reacts. Only places near the reacting sites were searched.", "eV": {"r²SCAN+rVV10": -0.27, "HSE06-D3(BJ)": -0.29, "rev-vdW-DF2": -0.27, "RPBE": 0.17, "ωB97M-V": -0.24}, "agreement": "The slab's 4 methods with dispersion agree on the sign, and span 0.05 eV, or 19% of r²SCAN+rVV10's value. RPBE, without dispersion, has the opposite sign to r²SCAN+rVV10.", "zero_point_term_to_add_eV": {"r²SCAN+rVV10": 0.01}}, {"quantity": "reaction energy, with further reactions", "definition": "The energy of the products apart less that of the reactants apart. It's negative where the step releases energy. It isn't that of the equation as written, since other bonds have changed too (in the surface after the step, Si33–Si48 parted).", "eV": {"r²SCAN+rVV10": -1.25, "HSE06-D3(BJ)": -0.97, "rev-vdW-DF2": -1.1, "RPBE": -1.61, "ωB97M-V": -1.2}, "agreement": "The slab's 4 methods with dispersion agree on the sign, and span 0.28 eV, or 22% of r²SCAN+rVV10's value. RPBE, without dispersion, has the same sign as r²SCAN+rVV10.", "zero_point_term_to_add_eV": {"r²SCAN+rVV10": 0.0}}, {"quantity": "reaction energy to the lowest product found", "definition": "The same equation's energy, to the lowest product of a separate search over sites and conformers, which a learned potential proposed and DFT relaxed. No path to that product was calculated. This case's series take this value. Its route or site: directly. In it Si48 is bonded to Cl86, Si56, Si33 and Si36; Cl86 is bonded to Si48.", "eV": {"r²SCAN+rVV10": -3.4, "HSE06-D3(BJ)": -3.06, "rev-vdW-DF2": -3.08, "RPBE": -3.76, "ωB97M-V": -3.26}, "agreement": "The slab's 4 methods with dispersion agree on the sign, and span 0.34 eV, or 10% of r²SCAN+rVV10's value. RPBE, without dispersion, has the same sign as r²SCAN+rVV10."}], "states": {"about": "All of these are r²SCAN+rVV10's, unless a key names another method. An atom's number is its place in the cell, and a bonded neighbour is any atom within about 1.3 times the sum of the covalent radii, which at a saddle can be a mere contact. Energies count from the surface before the step, with any arriving gas far away. Stiff vibrations are the harmonic ones above 1300 cm⁻¹, of the atoms around the reacting bonds alone. Bader's charges are left out where their basins were doubtful, and on a slab with covalent bonds between like atoms, where their signs can mislead. Löwdin's are on another scale, and are too positive by the electrons that their orbitals miss, as their mean shows. A slab's gap and edges are those of the whole thin slab at its k-points, surface states and underside included, so they aren't the material's own. Those points omit Γ, so they can overstate even the slab's gap, and serve only to compare states. Where a molecule has no bound empty level, its LUMO is a state of its box. The dipole is the whole cell's, and is positive where its positive end is on top.", "in_order": [{"state": "the surface before the step", "is": "a minimum", "lengths_Å": {"Si49–Si48": 2.39}, "stiff_vibrations_per_cm": [2199], "bonded_neighbours_Å": {"Si48": "Si56 2.37, Si49 2.39, Si33 2.39, Si36 2.40", "Si49": "Cl81 2.05, Cl80 2.06, Cl83 2.06, Si48 2.39"}, "loewdin_charges_e": {"Si48": -0.01, "Si49": 0.88, "mean of all atoms": 0.04}, "gap_eV": {"r²SCAN+rVV10": 1.8, "HSE06-D3(BJ)": 2.24}, "band_edges_from_the_vacuum_eV": {"r²SCAN+rVV10": {"highest_filled": -5.53, "lowest_empty": -3.72}, "HSE06-D3(BJ)": {"highest_filled": -5.79, "lowest_empty": -3.55}}, "dipole_e_Å": -0.14}, {"state": "the arriving gas", "is": "a molecule of Cl₂", "lengths_Å": {"Cl85–Cl86": 1.99}, "bonded_neighbours_Å": {"Cl85": "Cl86 1.99", "Cl86": "Cl85 1.99"}, "loewdin_charges_e": {"Cl85": 0.05, "Cl86": 0.05, "mean of all atoms": 0.05}, "homo_lumo_gap_eV": {"r²SCAN+rVV10": 3.47, "HSE06-D3(BJ)": 4.75}}, {"state": "the adsorbed complex", "is": "a minimum off the path, the lowest that was found with the gas whole, which may lie at another site", "energy_eV": -0.27, "lengths_Å": {"Cl85–Cl86": 2.01, "Cl86–H75": 2.33, "Cl86–Si52": 3.38}, "stiff_vibrations_per_cm": [2204], "bonded_neighbours_Å": {"Si52": "H82 1.48, H75 1.50, Si44 2.34, Si43 2.35", "H75": "Si52 1.50", "Cl85": "Cl86 2.01", "Cl86": "Cl85 2.01"}, "loewdin_charges_e": {"Si52": 0.28, "H75": -0.07, "Cl85": 0.01, "Cl86": 0.04, "mean of all atoms": 0.04}, "gap_eV": {"r²SCAN+rVV10": 1.45, "HSE06-D3(BJ)": 2.17}, "dipole_e_Å": -0.2}, {"state": "the surface after the step", "is": "a minimum", "lengths_Å": {"Si48–Cl86": 2.29}, "stiff_vibrations_per_cm": [2153], "bonded_neighbours_Å": {"Si48": "Cl86 2.29, Si56 2.32, Si36 2.33", "Cl86": "Si33 2.20, Si48 2.29"}, "loewdin_charges_e": {"Si48": 0.01, "Cl86": -0.06, "mean of all atoms": 0.04}, "gap_eV": {"r²SCAN+rVV10": 1.31, "HSE06-D3(BJ)": 1.74}, "band_edges_from_the_vacuum_eV": {"r²SCAN+rVV10": {"highest_filled": -4.96, "lowest_empty": -3.65}, "HSE06-D3(BJ)": {"highest_filled": -5.2, "lowest_empty": -3.46}}, "dipole_e_Å": -0.08, "other_bonds_since_the_reactants": "Si33–Cl86 formed, and Si33–Si48 parted"}, {"state": "the leaving gas", "is": "a molecule of SiCl₄", "lengths_Å": {"Si49–Cl85": 2.02}, "bonded_neighbours_Å": {"Si49": "Cl80 2.02, Cl85 2.02, Cl83 2.02, Cl81 2.02", "Cl85": "Si49 2.02"}, "loewdin_charges_e": {"Si49": 1.19, "Cl85": -0.2, "mean of all atoms": 0.08}, "homo_lumo_gap_eV": {"r²SCAN+rVV10": 7.08, "HSE06-D3(BJ)": 7.89}}]}, "structures": {"about": "Positions in Å of the reacting groups and the atoms that hold them, with the vacuum along +z. The minima and saddles are r²SCAN+rVV10's. The slab is periodic in its plane, so two bonded atoms may be printed a cell apart.", "the surface before the step": "Si33 -0.05 5.43 12.52; Si36 2.76 2.82 12.41; Si48 1.28 4.00 13.90; Si49 1.58 4.98 16.06; Si56 0.41 2.05 14.94; Cl80 -0.36 5.17 16.73; Cl81 2.49 3.69 17.37; Cl83 2.38 6.84 16.46", "the surface after the step": "Si33 -0.22 5.70 12.31; Si36 2.72 2.70 12.39; Si48 2.23 3.50 14.53; Si56 0.64 1.91 15.13; Cl86 0.71 5.20 14.24"}, "notes_on_the_results": {"doubts": ["By the surface after the step, Si33–Si48 parted too. The equation doesn't show that, and the energies include it.", "In the surface after the step Cl86 bridges Si33 and Si48, which the equation doesn't show."]}, "run_times": ["r²SCAN+rVV10 relaxation, with the learned potential PET-MAD choosing the steps, 15 runs (80 to 86 atoms): 34 to 103 s each on 16 vCPUs (AMD EPYC, Intel Xeon, Intel Xeon 6975P-C).", "r²SCAN+rVV10 single point, with a search for lower electronic states, 18 runs (80 to 86 atoms): 43 to 161 s each on 16 vCPUs (AMD EPYC, AMD EPYC 9755, Intel Xeon, Intel Xeon Platinum 8488C).", "search for the lowest product with the learned potential PET-MAD and D3(BJ), 3 runs (82 to 86 atoms): 110 to 230 s each on 16 vCPUs (AMD EPYC).", "r²SCAN+rVV10 relaxation of a molecule in the DFT code, with the learned potential PET-MAD choosing the steps, 4 runs (2 to 5 atoms): 10 to 20 s each on 8 vCPUs (AMD EPYC, Intel Xeon).", "r²SCAN+rVV10 single point of a molecule in the DFT code, with a search for lower electronic states, 4 runs (2 to 5 atoms): 13 to 21 s each on 8 vCPUs (AMD EPYC).", "relaxations with the learned potential PET-MAD and D3(BJ) (84 atoms): 174 s on 8 vCPUs (AMD EPYC).", "search for the step's paths with the learned potential PET-MAD and D3(BJ), 2 runs (86 atoms): 1,904 to 4,349 s each on 16 vCPUs (AMD EPYC).", "starts for a second search with the learned potential PET-MAD and D3(BJ), 2 runs (86 atoms): 181 to 281 s each on 8 vCPUs (AMD EPYC, Intel Xeon).", "searches for saddles and their ends with a learned potential, and not DFT, 2 runs (86 atoms): 165 to 242 s each on one shared H100.", "r²SCAN+rVV10 search for saddles and their ends in the DFT code, with the learned potential PET-MAD choosing the steps, 2 runs (86 atoms): 2,447 to 6,282 s each on 16 vCPUs (AMD EPYC, Intel Xeon).", "first guesses at the step's saddles with the learned potential PET-MAD and D3(BJ) (86 atoms): 222 s on 16 vCPUs (AMD EPYC).", "relaxations with a learned potential, and not DFT (81 atoms): 27 s on one shared H100.", "checks of the proposed structures with the learned potential PET-MAD and D3(BJ) (86 atoms): 37 s on 8 vCPUs (AMD EPYC).", "rev-vdW-DF2 single point, with a search for lower electronic states, 4 runs (81 to 86 atoms): 54 to 85 s each on 16 vCPUs (Intel Xeon).", "RPBE single point, with a search for lower electronic states, 4 runs (81 to 86 atoms): 25 to 55 s each on 16 vCPUs (AMD EPYC, Intel Xeon).", "HSE06-D3(BJ) single point, with a search for lower electronic states (81 atoms): 693 s on 16 vCPUs (Intel Xeon).", "ωB97M-V single point, with a search for lower electronic states (81 atoms): 1,409 s on 16 vCPUs (Intel Xeon).", "rev-vdW-DF2 single point of a molecule in the DFT code, with a search for lower electronic states, 2 runs (2 to 5 atoms): 9 to 12 s each on 8 vCPUs (AMD EPYC).", "RPBE single point of a molecule in the DFT code, with a search for lower electronic states, 2 runs (2 to 5 atoms): 5 to 7 s each on 8 vCPUs (AMD EPYC).", "HSE06-D3(BJ) single point of a molecule in the DFT code, with a search for lower electronic states, 2 runs (2 to 5 atoms): 9 to 13 s each on 8 vCPUs (AMD EPYC).", "ωB97M-V single point of a molecule in the DFT code, with a search for lower electronic states, 2 runs (2 to 5 atoms): 19 to 57 s each on 8 vCPUs (AMD EPYC).", "HSE06-D3(BJ) single point, with a search for lower electronic states, 3 runs (81 to 86 atoms): 13 to 25 s each on one H200.", "ωB97M-V single point, with a search for lower electronic states, 3 runs (81 to 86 atoms): 30 to 33 s each on one H200.", "r²SCAN+rVV10 force constants by finite differences in the DFT code, 7 runs (81 to 86 atoms): 555 to 1,051 s each on 16 vCPUs (AMD EPYC 9755, Intel Xeon 6975P-C).", "r²SCAN+rVV10 force constants by finite differences in the DFT code, 2 runs (2 to 5 atoms): 23 to 55 s each on 8 vCPUs (AMD EPYC).", "single points on a second search's paths with the learned potential PET-MAD and D3(BJ) (86 atoms): 33 s on 4 vCPUs (Intel Xeon).", "rev-vdW-DF2 single points on 3 structures in the DFT code, with a search for lower electronic states (86 atoms): 339 s on 16 vCPUs (Intel Xeon).", "RPBE single points on 3 structures in the DFT code, with a search for lower electronic states (86 atoms): 249 s on 16 vCPUs (AMD EPYC 9755).", "HSE06-D3(BJ) single points on 3 structures in the DFT code, with a search for lower electronic states (86 atoms): 1,635 s on 16 vCPUs (AMD EPYC 9755).", "search for open lines to the bond with the learned potential PET-MAD and D3(BJ) (86 atoms): 703 s on 16 vCPUs (AMD EPYC)."]}